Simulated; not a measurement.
{"formula": "Pd6Au3In", "space_group": "P2_1/m", "property": "orbital make-up of the electronic states", "method": {"name": "r²SCAN, with Löwdin's projections of the states", "program": "our DFT code", "known_error": "In our tests on 61 crystals, our DFT code and VASP agreed within 0.05 eV on a centre and 1 point on a share nine times in ten, but another choice of orbitals often changes a share by 10 to 60% of itself, and typically moves a centre by 0.1 eV, or by 0.3 for an early metal's d and 0.7 for a metal's p."}, "notes": ["Our DFT code projects the states on free atoms' orbitals, made orthogonal by Löwdin's method, and our own script averages over energy, so counts and shares are approximate.", "A shell's centre is the mean energy of the middle 80% of its filled states, over all its element's atoms, and its marks are the means around their 10% and 90% points. Its count includes its share of the bonds, so a formally empty shell has one too.", "Energies are from the Fermi level, and states are counted down to −12 eV, or −17 for In 5s and In 5p. A shell may have gaps between its marks, so its centre is a mean and needn't be a level. Weight in a distant band can pull a mark far out, and the centre too.", "Densities of states are of both spins, and are converged to about 5%, except beside narrow peaks and in dips. Those at the Fermi level are averaged over about 0.1 eV, so beside a steep edge they take in its tail.", "The rest of the states lies in shells that aren't named, such as most elements' outer s, or in no orbital, as between the atoms. Most metals' empty p shells aren't projected on, so their neighbours' counts and shares take in part of that weight.", "These states are calculated without spin–orbit coupling, which would split Au 5d and In 5p."], "values": {"filled_shells": {"Pd 4d": {"electrons_per_atom": 9.4, "centre_eV": -2.25, "lower_mark_eV": -4.6, "upper_mark_eV": -0.6}, "Au 5d": {"electrons_per_atom": 9.7, "centre_eV": -3.94, "lower_mark_eV": -5.5, "upper_mark_eV": -1.4}, "In 5s": {"electrons_per_atom": 1.1, "centre_eV": -6.36, "lower_mark_eV": -8.3, "upper_mark_eV": -2.0}, "In 5p": {"electrons_per_atom": 1.9, "centre_eV": -3.72, "lower_mark_eV": -6.5, "upper_mark_eV": -1.1}}, "states_at_the_fermi_level_per_eV_per_atom": 0.5, "mean_states_per_eV_per_atom_in_ranges_from_the_fermi_level": {"−1.5 to 0 eV": 1.58, "−0.3 to 0 eV": 0.88, "0 to 0.3 eV": 0.38, "0 to 1.5 eV": 0.28}, "shares_at_the_fermi_level_percent": {"Pd 4d": 65, "Au 5d": 11, "In 5p": 5, "In 5s": 2, "the rest": 17}, "states_at_the_fermi_level_per_eV_per_atom_of_its_element": {"Pd 4d": 0.55, "Au 5d": 0.18, "In 5s": 0.12, "In 5p": 0.23}}, "structure": {"cell": {"a": 8.665, "b": 4.112, "c": 9.077, "beta": 93.6}, "sites": [["Pd", "2e", 0.0476, 0.25, 0.3999], ["Pd", "2e", 0.261, 0.25, 0.0018], ["Pd", "2e", 0.3443, 0.25, 0.305], ["Pd", "2e", 0.4514, 0.25, 0.5977], ["Pd", "2e", 0.6394, 0.25, 0.1916], ["Pd", "2e", 0.8551, 0.25, 0.7988], ["Au", "2e", 0.1553, 0.25, 0.7007], ["Au", "2e", 0.7495, 0.25, 0.5006], ["Au", "2e", 0.9472, 0.25, 0.0988], ["In", "2e", 0.5611, 0.25, 0.8815]], "relaxed_in": "r²SCAN", "starting_structure": "a calculated one from the Alexandria database"}, "ground_state": {"method": "r²SCAN", "program": "our DFT code", "energy_above_hull_meV_per_atom": 24, "magnetic_order": "none"}, "notes_on_the_results": {"notes": ["Within 1.5 eV of the Fermi level the density of states, per eV and atom and averaged over about 0.1 eV, is highest (2.01) at the lower end of that range. Within 1.5 eV of the Fermi level it is lowest (0.24) at +1.10 eV."]}, "run_times": {"this_property": ["Our DFT code, r²SCAN single point with density of states (20 atoms, 144 k-points, 1,024-point k-mesh for the density of states): 3.2 min on 16 vCPUs (Intel Xeon)."]}}